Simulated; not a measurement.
{"formula": "TiRuRhPt", "space_group": "Pmmm", "property": "Bader charges", "method": {"name": "r²SCAN, with Bader's analysis of the density", "program": "our DFT code", "known_error": "In our tests on over 100 crystals, our DFT code's and VASP's mean charges of an element differed by 0.01 e in the median, and by about 0.3 e at most, in perchlorates, where our DFT code's match a calculation with all the electrons."}, "notes": ["A Bader charge is not an oxidation state: in a salt it's usually smaller, and in an alloy it also counts how the atoms share the space.", "Our own script averages the atoms' charges, and gives any maximum of the density on a bond between two like atoms of a non-metal or metalloid to those atoms.", "Electrons between the atoms, as in an electride, count as an atom's unless the density has a maximum there.", "The values leave out spin–orbit coupling."], "values": {"mean_charges_e": {"Ti": 1.57, "Ru": -0.23, "Rh": -0.43, "Pt": -0.92}, "mean_basin_volumes_Å3": {"Ti": 8.8, "Ru": 15.2, "Rh": 15.3, "Pt": 17.7}}, "structure": {"cell": {"a": 3.813, "b": 3.829, "c": 3.905}, "sites": [["Ti", "1a", 0, 0, 0], ["Ru", "1f", 0.5, 0.5, 0], ["Rh", "1d", 0.5, 0, 0.5], ["Pt", "1g", 0, 0.5, 0.5]], "relaxed_in": "r²SCAN", "starting_structure": "a calculated one from the Alexandria database"}, "ground_state": {"method": "r²SCAN", "program": "our DFT code", "energy_above_hull_meV_per_atom": 55, "magnetic_order": "none"}, "run_times": {"this_property": ["Our DFT code, r²SCAN single point with Bader charges (4 atoms, 3,456 k-points): 32 s on 4 vCPUs (AMD EPYC)."]}}